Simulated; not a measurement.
{"formula": "AgGa5Se8", "space_group": "C2", "property": "band gap under pressure", "method": {"name": "r²SCAN, from cells of slightly less and more volume with the shape and atoms relaxed, at 0 K", "program": "dft", "known_error": "In our tests of r²SCAN on nine mostly stiff crystals without moments, the gap's dE/d ln V was on average 1.0 eV from the measured one and its dE/dP 7 meV per GPa, though a soft crystal's error per GPa can be many times that."}, "notes": ["The remaining notes are on the crystal's structure and ground state.", "r²SCAN puts Cu's and Ag's filled d levels too high, so such a compound's gap is typically 0.6 to 1.1 eV too narrow, and can close."], "structure": {"cell": {"a": 7.946, "b": 11, "c": 7.99, "beta": 90.55}, "sites": [["Ag", "2a", 0, 0, 0], ["Ga", "2a", 0, 0.4788, 0], ["Ga", "2b", 0, 0.0108, 0.5], ["Ga", "2b", 0, 0.4932, 0.5], ["Ga", "4c", 0.2356, 0.2445, 0.2505], ["Se", "4c", -0.0001, 0.6218, 0.248], ["Se", "4c", 0.0224, 0.1374, 0.7376], ["Se", "4c", 0.2432, 0.8689, 0.4907], ["Se", "4c", 0.2433, 0.3534, 0.9927]], "relaxed_in": "r²SCAN", "starting_structure": "a guess, made by putting other elements into another crystal's structure, and relaxing or resizing it with learned potentials"}, "values": {"gap_slope_with_pressure_meV_per_GPa": 31.3, "gap_slope_with_log_volume_eV": -1.27, "least_direct_gap_slope_with_log_volume_eV": -1.27, "hydrostatic_bulk_modulus_GPa": 40.5}, "ground_state": {"method": "r²SCAN", "program": "dft", "energy_above_hull_meV_per_atom": 6, "band_gap_eV": 0.72, "magnetic_order": "none"}, "notes_on_the_results": {"notes": ["With 2% less and more volume (steps of 0.02 in ln V), and the shape and atoms relaxed, the pressure changes by +0.85 and −0.77 GPa, which is a bulk modulus of 40.5 GPa. Each 1% of volume changes a by 0.38%, b by 0.25% and c by 0.38%, and the angles too.", "The r²SCAN gap changes by +26 meV when squeezed and by −25 meV when stretched, so dE/d ln V is −1.27 eV and dE/dP is 31.3 meV per GPa.", "The gap stays direct, so the least direct gap has nearly the same slope."]}, "run_times": {"this_property": ["r²SCAN relaxation in a fixed cell, 9 runs (14 atoms, 128 k-points): from 13 s (1 step) to 84 s (4 steps) on 16 vCPUs, summing to 7.0 min.", "r²SCAN single point with band energies, 3 runs (14 atoms, 60 k-points, bands at 43 k-points): 10 to 17 s each on 16 vCPUs (AMD EPYC), summing to 41 s.", "Together these used 2.1 vCPU-hours."]}}